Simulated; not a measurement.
{"formula": "Cs2NaHgF6", "space_group": "Fm-3m", "property": "band gap", "method": {"name": "HSE06, without phonons or spin–orbit coupling", "program": "The DFT code, with its own PAW data", "known_error": "We have no test on such magnets, and in our tests on 44 magnetic insulators of 3d metals HSE06 missed the measured gap by 0.7 eV on average."}, "notes": ["HSE06 with spin–orbit coupling isn't set up here for magnets.", "Spin–orbit coupling, which is left out, may change this gap.", "The remaining notes are on the crystal's structure and ground state.", "Without a U, r²SCAN can turn an insulating oxide or halide with moments into a metal.", "r²SCAN can give a metal moments that are too large, or that the real one lacks, and can choose the wrong order."], "caution": "The crystal's structure or ground state is in some doubt; see the notes after the results.", "values": {"band_gap_eV": 0.71, "gap_type": null, "least_direct_gap_eV": null, "band_gap_with_spin_orbit_eV": null, "sizes_of_the_largest_moments_within_atomic_spheres_μB": {"Hg": 0.34, "F": 0.12}}, "structure": {"cell": {"a": 8.973}, "sites": [["Cs", "8c", 0.25, 0.25, 0.25], ["Na", "4a", 0, 0, 0], ["Hg", "4b", 0.5, 0.5, 0.5], ["F", "24e", 0.2561, 0, 0]], "relaxed_in": "r²SCAN", "starting_structure": "a calculated one from the Alexandria database"}, "ground_state": {"method": "r²SCAN", "program": "dft", "energy_above_hull_meV_per_atom": 0, "band_gap_eV": 0.0, "band_gap_with_spin_orbit_eV": 0.0, "magnetic_order": "ferromagnetic"}, "notes_on_the_results": {"notes": ["By itself the majority spin has a gap of 6.14 eV, and the minority spin one of 0.71.", "The band edges were sought over the whole zone, but the least direct gap wasn't.", "HSE06's state is the lowest that the DFT code found in a search among other orbitals, spin states and valences, in the ground state's cell and magnetic order.", "It lies 14 meV per atom below the state that HSE06 reaches without a search, which has no gap.", "Its orbitals appear to be complex ones, which carry currents even without spin–orbit coupling, since the DFT code gave up the symmetry between k and −k for them.", "Exact exchange can favour those in a structure that is held symmetric, whereas a distortion might favour real orbitals, with another gap.", "The search can miss a lower state, and doesn't try orders of the charges or orbitals that need a larger cell.", "The gap is from a k-mesh of 125 points, and changes by under 1% on one of 343.", "The structure was relaxed as a metal's, since r²SCAN leaves it no gap.", "The remaining notes are on the crystal's structure and ground state.", "The Hg ions lie on a symmetry axis and, by a rough count from the net moment, may have their d level partly filled. Uniform strains that split it led to no clearly lower state, but no run started from a Jahn–Teller distortion that alternates from ion to ion. So r²SCAN could have missed a gap that needs such a distortion, or an order of the orbitals or charges."]}, "run_times": {"this_property": ["HSE06 single point (10 atoms, 5×5×5 k-mesh, spin-polarised): 28 s on 16 vCPUs (Intel Xeon).", "HSE06 search for a lower state of the electrons (10 atoms, 5×5×5 k-mesh, spin-polarised): 13 min on 16 vCPUs (Intel Xeon).", "HSE06 single point with a search for the band edges (10 atoms, 5×5×5 k-mesh, spin-polarised): 4.0 min on 16 vCPUs (Intel Xeon).", "HSE06 single point with a search for the band edges, on a denser k-mesh (10 atoms, 7×7×7 k-mesh, spin-polarised): 5.9 min on 16 vCPUs (Intel Xeon).", "Together these used 6.3 vCPU-hours."]}}